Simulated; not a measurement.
{"formula": "Mn3Pd12Sb", "space_group": "P4/mmm", "property": "relaxed structure and formation energy", "method": {"name": "r²SCAN", "program": "dft", "known_error": "On magnetic metals in our tests, it missed measured formation enthalpies by 0.08 eV per atom and volumes by 2% on average. Its competing phases and elements may have used any of our builds. Put on one zero, their energies agreed within 0.13 meV per atom in nine of ten, but about one magnetic run in fifty ended in another state."}, "notes": ["A learned potential took the relaxation's first steps, and DFT finished it. No distortion of lower symmetry was looked for, except any that an order of spins or orbitals brings, so the crystal may be unstable against one.", "The values with spin–orbit coupling rest on a further run, with no atom moved and the spins started along c. All the others leave it out.", "The hull is built from a list of measured and predicted phases of these elements, in the same method. Most of those were relaxed by a learned potential and then loosely by DFT, which in a few left the potential's cell as it was.", "In our tests the cohesive energies of 22 transition metals missed by 0.4 eV per atom on average, and a compound carries its elements' errors in proportion.", "The states at the Fermi level are averaged over about 0.1 eV.", "A label such as Mn1 counts that element's sites, in the structure's order.", "The formation energy is relative to antiferromagnetic δ-Mn (lower in r²SCAN than its usual form), fcc Pd (ferromagnetic in r²SCAN, unlike the real metal; the moments lower that metal by about 10 meV per Pd atom) and rhombohedral Sb.", "Our list of phases has no other structure of this formula, so none was compared.", "r²SCAN can give a metal moments that are too large, or that the real one lacks, and can choose the wrong order."], "caution": "Some of these results are doubtful; see the notes after them.", "structure": {"cell": {"a": 3.945, "c": 15.621}, "sites": [["Mn", "1a", 0, 0, 0], ["Mn", "2g", 0, 0, 0.2449], ["Pd", "1c", 0.5, 0.5, 0], ["Pd", "1d", 0.5, 0.5, 0.5], ["Pd", "2h", 0.5, 0.5, 0.2466], ["Pd", "4i", 0, 0.5, 0.1227], ["Pd", "4i", 0, 0.5, 0.3703], ["Sb", "1b", 0, 0, 0.5]], "relaxed_in": "r²SCAN", "before_relaxation": {"source": "a calculated one from the Alexandria database", "space_group": "P4/mmm", "cell": {"a": 3.965, "c": 15.765}, "sites": [["Mn", "1a", 0, 0, 0], ["Mn", "2g", 0, 0, 0.244], ["Pd", "1c", 0.5, 0.5, 0], ["Pd", "1d", 0.5, 0.5, 0.5], ["Pd", "2h", 0.5, 0.5, 0.2463], ["Pd", "4i", 0, 0.5, 0.1226], ["Pd", "4i", 0, 0.5, 0.3697], ["Sb", "1b", 0, 0, 0.5]]}}, "values": {"formation_energy_eV_per_atom": -0.37, "energy_above_hull_meV_per_atom": 9, "cohesive_energy_eV_per_atom": 4.21, "band_gap_eV": 0.0, "states_at_fermi_level_per_eV_per_atom": 0.6, "unenhanced_sommerfeld_coefficient_mJ_per_K2_per_mol_of_atoms": 1.42, "density_g_per_cm3": 10.68, "volume_Å3_per_atom": 15.19, "magnetic_order": "ferromagnetic", "kind_of_order_is_decided_in_this_method": false, "net_moment_μB_per_formula_unit": 14.8, "formation_energy_with_spin_orbit_eV_per_atom": -0.367, "band_gap_with_spin_orbit_eV": 0.0, "states_at_fermi_level_with_spin_orbit_per_eV_per_atom": 0.61, "dimensions_of_bonding": 3, "is_polar": false, "nearest_neighbours_Å": {"Mn–Pd": 2.75, "Pd–Pd": 2.75, "Pd–Sb": 2.79}, "neighbours": {"Mn1 and Mn2": "12 Pd at 2.75 to 2.79 Å [cuboctahedron]", "Pd1 and Pd3": "8 Pd at 2.75 to 2.76 Å and 4 Mn at 2.79 Å [cuboctahedron]", "Pd2": "4 Sb at 2.79 Å and 8 Pd at 2.83 Å [cuboctahedron]", "Pd4": "4 Mn at 2.75 Å and 8 Pd (2 at 2.75, 2 at 2.76 and 4 at 2.79 Å) [cuboctahedron]", "Pd5": "8 Pd (2 at 2.76, 4 at 2.79 and 2 at 2.83 Å), 2 Mn at 2.78 Å and 2 Sb at 2.83 Å [cuboctahedron]", "Sb": "12 Pd (4 at 2.79 and 8 at 2.83 Å) [cuboctahedron]"}, "shortest_distances_of_other_pairs_Å": {"Mn–Mn": 3.83, "Sb–Sb": 3.94, "Mn–Sb": 3.99}, "lowest_mixture_of_other_formulas": [{"formula": "MnPd2", "space_group": "Pnma", "share_of_atoms": 0.375, "formation_energy_eV_per_atom": -0.454, "structure_is_from": "the Materials Project"}, {"formula": "Pd5Sb", "space_group": "C2/m", "share_of_atoms": 0.375, "formation_energy_eV_per_atom": -0.315, "structure_is_by_analogy": true}, {"formula": "MnPd3", "space_group": "I4/mmm", "share_of_atoms": 0.25, "formation_energy_eV_per_atom": -0.364, "structure_is_from": "the Materials Project"}], "energy_above_that_mixture_meV_per_atom": 9}, "notes_on_the_results": {"notes": ["The relaxed crystal is itself among the listed phases, one from Alexandria.", "The magnetic order is undecided, since the lowest states are too close to rank with confidence."]}, "run_times": {"relaxation_and_ground_state": ["The learned potential PET-OMat, first guess at the structure, which DFT may not use (16 atoms): 11 s on 4 vCPUs (AMD EPYC).", "r²SCAN single point, 4 runs (16 atoms, spin-polarised): from 33 s (32 k-points) to 63 s (196 k-points, light settings) on 4 vCPUs (Intel Xeon), summing to 3.5 min.", "r²SCAN single point, 17 runs (spin-polarised): from 10 s (16 atoms, 200 k-points, light settings) to 1.8 min (64 atoms, 64 k-points, light settings) on 16 vCPUs, summing to 9.1 min.", "r²SCAN relaxation (16 atoms, 196 k-points, spin-polarised, 6 steps): 18 s on 16 vCPUs (AMD EPYC).", "r²SCAN single point with band energies (16 atoms, 1,152 k-points, bands at 111 k-points, spin-polarised): 54 s on 16 vCPUs (AMD EPYC).", "r²SCAN single point with density of states (16 atoms, 98 k-points, 784-point k-mesh for the density of states, spin-polarised): 32 s on 16 vCPUs (Intel Xeon).", "r²SCAN+SOC single point with density of states (16 atoms, 98 k-points, 784-point k-mesh for the density of states): 50 s on 16 vCPUs (AMD EPYC).", "Together these used 3.4 vCPU-hours."]}}